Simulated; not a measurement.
{"subject": "Diffusion of one Mo adatom on Mg(0001)", "series": ["Adatoms on Mg(0001), in which the adatom changes", "Mo adatoms on metals' close-packed faces, in which the substrate's metal changes"], "substrate": "The cell has Mg₆₄ and one adatom, in 12.71 × 12.71 Å at 60°, and is 23.2 Å high. It was cut from the hcp crystal (a = 3.177 Å in r²SCAN+rVV10, and r²SCAN+rVV10's c/a of 1.618), with close-packed rows along x, and its lowest 32 atoms are held. The clean slab was relaxed in each semilocal method, also from one random shake, which found nothing lower by over 0.02 eV. No other reconstruction was tried, whatever the real face does.", "method": {"r²SCAN+rVV10": "Plane-wave PAW in the DFT code, with a cutoff of 450 eV (the middle of a smooth one), 3 × 3 k-points centred on Γ, Gaussian smearing of 0.15 eV extrapolated to zero, and a dipole correction. Spin is collinear, with a free moment. Each site and saddle is converged to 0.03 eV/Å on DFT's own forces, and each saddle's DFT curvature along its path is negative or nearly zero, unless a doubt says otherwise. Forces had an SCF tolerance of 1e-6 eV an atom, which is looser than the default. Each energy had the default, and the program's search for lower electronic states.", "PBEsol": "Converged in the same way at its own lattice constant (-0.0%), with a cutoff of 420 eV. r²SCAN+rVV10's points didn't give its barriers, so it had a search of its own, from those paths.", "RPBE": "Converged in the same way at its own lattice constant (+1.7%), with a cutoff of 420 eV. Its points began at r²SCAN+rVV10's, and it had no search of its own for other sites or paths.", "search": "The learned potential PET-MAD-S v1.6.0 and then PET-OMat-S v1.0.0, corrected to this case's 22 r²SCAN+rVV10 points, proposed the structures. From 6 unlike places it found 3 sites and traced 2 paths between sites, and 6 exchanges with one surface atom, of which DFT followed the lowest if it came within about 0.6 eV of the hops. Every energy here is DFT's, but which sites a saddle joins, and the stability of each point in other directions, rest on that corrected potential. An exchange that DFT didn't follow can still end far below the adatom's lowest site.", "left_out": "The energies have no zero-point or thermal part, and no spin–orbit coupling. The cell is neutral, and the surface has no defects but those named."}, "known_errors": ["Against 87 measured barriers on flat faces, mostly of metals, r²SCAN+rVV10's median error is 26% (0.08 eV), more often too high than too low, which misses our mark of 20%. Between cases that share an adatom or a substrate and differ by over 0.1 eV, it has the right order in 169 of 186 pairs, with a mean error of 47% of the mean difference. The measurements have errors too, and those of different laboratories sometimes differ severalfold. On the 67 that all three have, the median errors are 25% in r²SCAN+rVV10, 26% in PBEsol and 19% in RPBE.", "Against 26 measured adsorption energies of metal atoms, nearly all on metals, r²SCAN+rVV10's median error is 26% (0.53 eV; always guessing the measured median gives 15%), and it binds too strongly in 21. That misses our mark of 10%.", "A harder search from other starts, begun on another potential, was made for 24 random cases of this sort. It changed none of 31 barriers by over 0.03 eV, and 2 more had a value in only one of the searches. Rearranged structures are only met by chance, and it met one over 0.1 eV below the usual search's lowest in 1 of those cases. In one its lowest site was 1.6 eV (20%) higher.", "In 15 random cases on flat metals, two more layers with a finer k-mesh and more vacuum changed barriers by a mean of 0.01 eV (2% of their mean size) and at most 0.03 eV, and adsorption energies by a mean of 0.04 eV (1% or less of their mean size) and at most 0.14 eV. In 1 case the larger cell gave no barrier. In one more the two cells' lowest sites were unlike structures, 2.8 eV apart.", "In 11 random cases on flat metals, a wider cell changed barriers by a mean of 0.01 eV (3% of their mean size) and at most 0.07 eV, and adsorption energies by a mean of 0.04 eV (1% of their mean size) and at most 0.11 eV. In one more the two cells' lowest sites were unlike structures, 1.1 eV apart."], "meanings": "An adsorption energy is from the clean slab and the free atom, and is negative where the atom binds. A barrier for hopping is the highest saddle on the lowest route that was found from the adatom's lowest site to a copy of it, less that site's energy. A structure counts as rearranged, and not as a site, if an atom of the slab has left its place, or if the adatom lies over 2 Å below where it would touch the slab from above (by covalent radii). In an exchange the adatom takes a surface atom's place, and that atom becomes the adatom. Its barrier also counts from the lowest site.", "energies_eV": {"barrier for hopping, in the easiest direction": {"r²SCAN+rVV10": 0.019, "PBEsol": 0.054, "RPBE": 0.033}, "barrier for exchange with a surface atom": {"PBEsol": 0.153}, "adsorption energy": {"r²SCAN+rVV10": -1.769, "PBEsol": -2.081, "RPBE": -1.545}}, "agreement_between_methods": ["The barrier for hopping spans 0.035 eV among these 3 methods, or 99% of their mean size.", "The adsorption energy spans 0.536 eV among these 3 methods, or 30% of their mean size.", "They agree on the sign of each energy that more than one of them gives."], "rates_per_second": {"about": "At 25, 100, 250 and 400 °C, for crossing one copy of that saddle from the site that its barrier counts from, by transition-state theory with no tunnelling or recrossing. Every method takes r²SCAN+rVV10's prefactors, which treat the adatom alone, on a held slab, as a quantum harmonic oscillator. The prefactors haven't been checked against measurements, and an error of 0.1 eV in a barrier changes a rate 49-fold at 25 °C and 5.6-fold at 400 °C.", "hopping, in the easiest direction": {"prefactor": "1.1e12, 1.1e12, 1.1e12, 1.1e12 (from vibrations of 0.9, 2.1 and 3.1 THz at the site, and 1.8 and 3.1 THz across the saddle)", "note": "The barrier is under 3 kT from 25 °C in r²SCAN+rVV10, PBEsol and RPBE. The motion is then no longer by separate hops, and the rate is only a scale.", "r²SCAN+rVV10": "5.1e11, 6.0e11, 7.1e11, 7.8e11", "PBEsol": "1.3e11, 2.0e11, 3.2e11, 4.2e11", "RPBE": "3.0e11, 3.9e11, 5.2e11, 6.1e11", "fastest_over_slowest": "3.9, 3, 2.2, 1.8"}, "exchange with a surface atom": {"prefactor": "1.1e12, 1.1e12, 1.1e12, 1.1e12 (assumed to be that for hopping in the easiest direction, so these rates may be tenfold off or more)", "note": "The barrier is under 3 kT from 400 °C in PBEsol. The motion is then no longer by separate hops, and the rate is only a scale.", "PBEsol": "2.8e9, 9.2e9, 3.6e10, 7.7e10"}}, "routes_in_r²SCAN+rVV10": {"barrier for hopping, in the easiest direction": "Routes of this height span the whole plane. On the corrected potential one of them has 4 moves, of 1.0, 1.0, 0.8 and 0.9 Å, and advances by (-1.6, -2.8) Å."}, "sites_and_saddles_in_r²SCAN+rVV10": {"lowest site": {"place": "a bridge", "nearest_neighbours_A": "2 Mg at 2.82, 1 Mg at 3.21, 1 Mg at 3.27", "height_over_the_clean_slab's_outermost_atom_A": 2.0, "most_displaced_atom_of_the_slab": "Mg, by 0.27 Å", "adatom's_Hirshfeld_moment_muB": 4.52, "cell's_moment_muB": 4.34, "change_in_the_work_function_eV": -0.28, "atoms_around_the_adatom_A": "Mo 0.00 0.00 0.00; Mg 1.70 -0.04 -2.25; Mg -1.72 -0.04 -2.23; Mg -0.01 2.61 -1.88; Mg -0.01 -2.67 -1.89; Mg 3.18 2.71 -1.99; Mg -3.21 2.71 -1.99"}, "saddle of the hop": {"energy_over_the_lowest_site_eV": 0.019, "place": "0.2 Å from an fcc hollow (above no atom of the second layer)", "nearest_neighbours_A": "2 Mg at 2.86, 1 Mg at 2.95", "height_over_the_clean_slab's_outermost_atom_A": 2.04, "most_displaced_atom_of_the_slab": "Mg, by 0.19 Å", "adatom's_Hirshfeld_moment_muB": 4.58, "cell's_moment_muB": 4.33, "change_in_the_work_function_eV": -0.29, "adatom's_rough_share_of_the_motion_along_the_path": 0.78, "atoms_around_the_adatom_A": "Mo 0.00 0.00 0.00; Mg -1.66 0.71 -2.22; Mg 1.66 0.71 -2.22; Mg 0.00 -2.07 -2.11; Mg 0.00 3.37 -1.95; Mg -3.17 -2.06 -2.01; Mg 3.17 -2.06 -2.01"}, "other site 1": {"energy_over_the_lowest_site_eV": 0.014, "place": "an hcp hollow (above an atom of the second layer)", "nearest_neighbours_A": "2 Mg at 2.88, 1 Mg at 2.91", "height_over_the_clean_slab's_outermost_atom_A": 2.06, "most_displaced_atom_of_the_slab": "Mg, by 0.15 Å", "adatom's_Hirshfeld_moment_muB": 4.56, "cell's_moment_muB": 4.38, "change_in_the_work_function_eV": -0.3, "atoms_around_the_adatom_A": "Mo 0.00 0.00 0.00; Mg 1.56 -0.99 -2.20; Mg -0.08 1.85 -2.20; Mg -1.69 -0.97 -2.16; Mg 3.07 1.77 -2.00; Mg -0.07 -3.68 -2.02; Mg -3.23 1.79 -2.03"}}, "in_the_other_searches": {"PBEsol": {"lowest site": {"place": "a bridge", "nearest_neighbours_A": "2 Mg at 2.75, 1 Mg at 3.07, 1 Mg at 3.11", "size_of_the_adatom's_moment_muB": 4.02}, "saddle of the easiest hop": {"place": "0.6 Å from an fcc hollow (above no atom of the second layer)", "nearest_neighbours_A": "1 Mg at 2.70, 1 Mg at 2.87, 1 Mg at 2.88", "size_of_the_adatom's_moment_muB": 4.08}}}, "clean_surface": {"work_function_eV": {"r²SCAN+rVV10": 3.96, "PBEsol": 3.86, "RPBE": 3.73}}, "free_atom": {"moment_muB": {"r²SCAN+rVV10": 6.0, "PBEsol": 6.0, "RPBE": 6.0}}, "run_times": ["r²SCAN+rVV10 relaxation of a bulk metal in the DFT code (2 atoms): 15 s on 8 vCPUs (AMD EPYC).", "r²SCAN+rVV10 relaxation of a clean slab (64 atoms): 142 s on 16 vCPUs (AMD EPYC).", "search for sites and paths on the learned potential PET-MAD-S v1.6.0 (65 atoms): 138 s on 8 vCPUs (AMD EPYC).", "r²SCAN+rVV10 single points that steer the search in the DFT code, 8 runs (65 atoms): 60 to 382 s each on 16 vCPUs (AMD EPYC, Intel Xeon).", "search for sites and paths on the learned potential PET-OMat-S v1.0.0, corrected to the DFT points so far, 10 runs (65 atoms): 71 to 558 s each on 8 vCPUs (AMD EPYC, Intel Xeon).", "r²SCAN+rVV10 points that settle a minimum, and its search for lower states, in the DFT code, 3 runs (65 atoms): 203 to 311 s each on 16 vCPUs (AMD EPYC, Intel Xeon).", "r²SCAN+rVV10 points that settle a saddle, and its search for lower states, in the DFT code, 2 runs (65 atoms): 327 to 815 s each on 16 vCPUs (AMD EPYC, Intel Xeon).", "r²SCAN+rVV10 single point of a clean slab, with the search for lower states, in the DFT code (64 atoms): 157 s on 16 vCPUs (AMD EPYC).", "r²SCAN+rVV10 states of a free atom in the DFT code (1 atoms): 25 s on 8 vCPUs (AMD EPYC).", "r²SCAN+rVV10 single points for the adatom's vibrations in the DFT code, 2 runs (65 atoms): 372 to 450 s each on 16 vCPUs (AMD EPYC, Intel Xeon).", "PBEsol relaxation of a bulk metal in the DFT code (2 atoms): 7 s on 8 vCPUs (AMD EPYC).", "PBEsol relaxation of a clean slab, 2 runs (64 atoms): 26 to 138 s each on 16 vCPUs (AMD EPYC, Intel Xeon).", "PBEsol single point of a clean slab, with the search for lower states, in the DFT code (64 atoms): 162 s on 16 vCPUs (Intel Xeon).", "PBEsol states of a free atom in the DFT code (1 atoms): 10 s on 8 vCPUs (AMD EPYC).", "PBEsol points that settle a minimum, and its search for lower states, in the DFT code, 4 runs (65 atoms): 199 to 362 s each on 16 vCPUs (AMD EPYC, Intel Xeon).", "PBEsol points that settle a saddle, and its search for lower states, in the DFT code, 6 runs (65 atoms): 186 to 1,113 s each on 16 vCPUs (AMD EPYC, Intel Xeon).", "PBEsol single points that steer the search in the DFT code, 4 runs (65 atoms): 35 to 172 s each on 16 vCPUs (AMD EPYC, Intel Xeon).", "RPBE relaxation of a bulk metal in the DFT code (2 atoms): 7 s on 8 vCPUs (AMD EPYC).", "RPBE relaxation of a clean slab, 2 runs (64 atoms): 17 to 274 s each on 16 vCPUs (AMD EPYC, Intel Xeon).", "RPBE single point of a clean slab, with the search for lower states, in the DFT code (64 atoms): 136 s on 16 vCPUs (AMD EPYC).", "RPBE states of a free atom in the DFT code (1 atoms): 9 s on 8 vCPUs (AMD EPYC).", "RPBE points that settle a minimum, and its search for lower states, in the DFT code, 3 runs (65 atoms): 127 to 357 s each on 16 vCPUs (AMD EPYC, Intel Xeon).", "RPBE points that settle a saddle, and its search for lower states, in the DFT code, 2 runs (65 atoms): 205 to 417 s each on 16 vCPUs (AMD EPYC, Intel Xeon)."]}